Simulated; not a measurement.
{"formula": "Ba3Ir4Ge16", "space_group": "I4/mmm", "property": "Mössbauer parameters", "of": {"nucleus": "193Ir"}, "method": {"name": "r²SCAN", "program": "dft", "known_error": "These runs use's own PAW data, which differ from the ground state's."}, "notes": ["Spin–orbit coupling is left out, which can move the gradients at and beside Ir. In our tests it moved some heavy elements' by next to nothing, and Bi's in Bi₂Se₃ by over half."], "values": {"sites": {"Ir": {"isomer_shift_mm_per_s": 0.13, "quadrupole_splitting_mm_per_s": 1.72, "Vzz_1e21_V_per_m2": 10.6, "asymmetry": 0.54, "Vzz_axis": "along c"}}}, "structure": {"cell": {"a": 6.557, "c": 22.374}, "sites": [["Ba", "2a", 0, 0, 0], ["Ba", "4d", 0, 0.5, 0.25], ["Ir", "8g", 0, 0.5, 0.0893], ["Ge", "4e", 0, 0, 0.1967], ["Ge", "4e", 0, 0, 0.3082], ["Ge", "8j", 0.2264, 0.5, 0], ["Ge", "16m", 0.2433, 0.2433, 0.1302]], "relaxed_in": "r²SCAN", "starting_structure": "a calculated one from the Materials Project"}, "ground_state": {"method": "r²SCAN", "program": "dft", "energy_above_hull_meV_per_atom": 15, "magnetic_order": "none"}, "notes_on_the_results": {"notes": ["The parameters are for atoms at rest. Velocities are for the γ ray of 73 keV. The splitting has the sign of eQVzz, for the ground level's tabulated quadrupole moment Q of +751 mb (Stone, IAEA, INDC(NDS)-0833, 2021).", "By Löwdin's projections in the DFT code, Ir's d orbitals hold 8.09 electrons, and dxy + dx²−y² − (dxz + dyz)/2 − dz² is −0.12, with z along the axis of Vzz. These counts move charge from anions to cations, so they compare only between sites with like neighbours, and to about 0.03 electron. A positive imbalance makes Vzz more positive, but uneven p orbitals, which aren't counted, often outweigh it.", "The isomer shift is against Ir metal, from the density at the nucleus by a straight line that is fitted to the measured shifts of 7 sites. So few sites make the known error itself unsure, and five of them are complex ions, which we calculated in salts of our own choice."]}, "run_times": {"this_property": ["r²SCAN single point with electric field gradients (23 atoms, 392 k-points): 3.2 min on 4 vCPUs (Intel Xeon).", "r²SCAN single point with electric field gradients on a coarser k-mesh as a check (23 atoms, 243 k-points): 2.4 min on 4 vCPUs (Intel Xeon).", "r²SCAN single point (23 atoms, 243 k-points): 27 s on 16 vCPUs (AMD EPYC).", "Together these used 29 vCPU-minutes."]}}